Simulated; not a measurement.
{"formula": "Pd2Te3", "space_group": "P-3m1", "property": "shifts of the vibrations at Γ with pressure", "method": {"name": "harmonic modes at Γ, from force constants by displacements in r²SCAN+rVV10, in cells with 2% less and more volume, with the shape and atoms relaxed", "program": "The DFT code, with our own scripts for the modes and their slopes", "known_error": "In our only test on a metal, Sb, the slope was nearly twice the measured one, while in 14 insulators without moments, half of 62 measured slopes, all under 10 cm⁻¹ per GPa, were met within 0.4."}, "notes": ["A Grüneisen parameter is −d ln ν/d ln V, and a slope is that times the frequency over the bulk modulus, both at zero pressure and 0 K.", "Under 50 cm⁻¹ neither a Grüneisen parameter nor a slope counts as a value, since a small error in the forces can change them much.", "In our tests, two codes' Grüneisen parameters differed by up to 0.15 for lines above 170 cm⁻¹, and mostly by up to 0.4 for those from 90 to 150, and none under 90 was compared. For a line near 90 cm⁻¹ that pressure softens fast, they were −5.9 and −4.4.", "In our tests on 20 non-magnetic metals in r²SCAN, 1.5 times the k-points along each axis changed the highest line's Grüneisen parameter by 3% or less in 18, and by 10 and 14% in the other two.", "The k-points can move a metal's low modes far: in our tests a denser mesh raised one by half in one metal, and made a large imaginary one real in another.", "The values leave out spin–orbit coupling."], "caution": "Some of these results are doubtful; see the notes after them.", "values": {"highest_mode_slope_cm-1_per_GPa": 2.5, "highest_mode_gruneisen_parameter": 1.05, "least_gruneisen_parameter_of_modes_from_50_cm-1": 0.8, "modes": [{"frequency_cm-1": 29, "symmetry": "Eg", "allowed_in": "Raman", "gruneisen_parameter": null, "slope_cm-1_per_GPa": null, "kinetic_energy_and_motion": "Te 68%, Pd 32%"}, {"frequency_cm-1": 36, "symmetry": "Eu", "allowed_in": "infrared", "gruneisen_parameter": null, "slope_cm-1_per_GPa": null, "kinetic_energy_and_motion": "Te 66%, Pd 34%"}, {"frequency_cm-1": 57, "symmetry": "A2u", "allowed_in": "infrared", "gruneisen_parameter": 6.6, "slope_cm-1_per_GPa": 5.2, "kinetic_energy_and_motion": "Te 65%, Pd 35%"}, {"frequency_cm-1": 63, "symmetry": "Eu", "allowed_in": "infrared", "gruneisen_parameter": 2.5, "slope_cm-1_per_GPa": 2.1, "kinetic_energy_and_motion": "Pd 54%, Te 46%"}, {"frequency_cm-1": 72, "symmetry": "A1g", "allowed_in": "Raman", "gruneisen_parameter": 3.1, "slope_cm-1_per_GPa": 3.0, "kinetic_energy_and_motion": "Te 71%, Pd 29%"}, {"frequency_cm-1": 83, "symmetry": "Eg", "allowed_in": "Raman", "gruneisen_parameter": 0.8, "slope_cm-1_per_GPa": 1.0, "kinetic_energy_and_motion": "Te 96%"}, {"frequency_cm-1": 107, "symmetry": "Eg", "allowed_in": "Raman", "gruneisen_parameter": 1.4, "slope_cm-1_per_GPa": 2.1, "kinetic_energy_and_motion": "Te 99%"}, {"frequency_cm-1": 114, "symmetry": "A2u", "allowed_in": "infrared", "gruneisen_parameter": 2.1, "slope_cm-1_per_GPa": 3.3, "kinetic_energy_and_motion": "Te 88%"}, {"frequency_cm-1": 119, "symmetry": "Eu", "allowed_in": "infrared", "gruneisen_parameter": 1.9, "slope_cm-1_per_GPa": 3.2, "kinetic_energy_and_motion": "Te 59%, Pd 41%; stretches Pd–Te"}, {"frequency_cm-1": 125, "symmetry": "A1g", "allowed_in": "Raman", "gruneisen_parameter": 1.5, "slope_cm-1_per_GPa": 2.6, "kinetic_energy_and_motion": "Te 100%"}, {"frequency_cm-1": 128, "symmetry": "A1g", "allowed_in": "Raman", "gruneisen_parameter": 1.5, "slope_cm-1_per_GPa": 2.7, "kinetic_energy_and_motion": "Te 99%"}, {"frequency_cm-1": 133, "symmetry": "A2u", "allowed_in": "infrared", "gruneisen_parameter": 1.9, "slope_cm-1_per_GPa": 3.5, "kinetic_energy_and_motion": "Pd 64%, Te 36%; stretches Pd–Te"}, {"frequency_cm-1": 154, "symmetry": "A1g", "allowed_in": "Raman", "gruneisen_parameter": 1.3, "slope_cm-1_per_GPa": 2.8, "kinetic_energy_and_motion": "Pd 70%, Te 30%; stretches Pd–Te"}, {"frequency_cm-1": 157, "symmetry": "Eu", "allowed_in": "infrared", "gruneisen_parameter": 1.4, "slope_cm-1_per_GPa": 3.0, "kinetic_energy_and_motion": "Pd 65%, Te 35%; stretches Pd–Te"}, {"frequency_cm-1": 160, "symmetry": "Eg", "allowed_in": "Raman", "gruneisen_parameter": 1.1, "slope_cm-1_per_GPa": 2.4, "kinetic_energy_and_motion": "Pd 64%, Te 36%; stretches Pd–Te"}, {"frequency_cm-1": 162, "symmetry": "A2u", "allowed_in": "infrared", "gruneisen_parameter": 1.5, "slope_cm-1_per_GPa": 3.4, "kinetic_energy_and_motion": "Pd 83%, Te 17%"}, {"frequency_cm-1": 168, "symmetry": "A2u", "allowed_in": "infrared", "gruneisen_parameter": 0.8, "slope_cm-1_per_GPa": 2.0, "kinetic_energy_and_motion": "Pd 70%, Te 30%; stretches Pd–Te"}, {"frequency_cm-1": 174, "symmetry": "Eu", "allowed_in": "infrared", "gruneisen_parameter": 1.05, "slope_cm-1_per_GPa": 2.5, "kinetic_energy_and_motion": "Pd 70%, Te 30%; stretches Pd–Te"}], "bulk_modulus_GPa": 73, "percent_change_of_axes_for_1_percent_of_volume": {"a": 0.2, "c": 0.6}}, "structure": {"cell": {"a": 4.097, "c": 15.978}, "sites": [["Pd", "1a", 0, 0, 0], ["Pd", "1b", 0, 0, 0.5], ["Pd", "2c", 0, 0, 0.1832], ["Te", "2d", "1/3", "2/3", 0.0926], ["Te", "2d", "1/3", "2/3", 0.4154], ["Te", "2d", "1/3", "2/3", 0.7331]], "relaxed_in": "r²SCAN+rVV10", "starting_structure": "a calculated one from the Open Quantum Materials Database"}, "ground_state": {"method": "r²SCAN+rVV10", "program": "dft", "energy_above_hull_meV_per_atom": 13, "magnetic_order": "none"}, "notes_on_the_results": {"notes": ["If it's really a metal, free electrons largely hide the infrared lines.", "A separate calculation of its harmonic spectrum, by frozen waves, found no imaginary mode at its own wavevectors.", "The remaining notes are on the crystal's structure and ground state.", "Only estimates put some other structures of this formula higher, so one may still be lower. They rest on stored DFT results in the DFT code's r²SCAN, shifted by a fit to the scale of the DFT code's r²SCAN+rVV10. Only the shift depends on structures that a learned potential relaxed."]}, "run_times": {"this_property": ["r²SCAN+rVV10 relaxation in a fixed cell, 5 runs (10 atoms, 576 k-points): from 9 s (2 steps) to 26 s (4 steps) on 16 vCPUs, summing to 90 s.", "r²SCAN+rVV10 finite-difference Γ-point phonons with their ground state, 3 runs (10 atoms, 576 k-points): 5.2 to 8.2 min each on 16 vCPUs, summing to 19 min.", "Together these used 5.6 vCPU-hours."]}}